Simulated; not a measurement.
{"formula": "CaNbO3", "space_group": "R3c", "property": "relaxed structure and formation energy", "method": {"name": "r²SCAN", "program": "dft", "known_error": "On oxides and halides in our tests, it missed measured formation enthalpies by 0.07 eV per atom and volumes by 1% on average. Its competing phases and elements may have used any of our builds. Put on one zero, their energies agreed within 0.13 meV per atom in nine of ten, but about one magnetic run in fifty ended in another state."}, "notes": ["A learned potential took the relaxation's first steps, and DFT finished it. No distortion of lower symmetry was looked for, except any that an order of spins or orbitals brings, so the crystal may be unstable against one.", "The hull is built from a list of measured and predicted phases of these elements, in the same method. Most of those were relaxed by a learned potential and then loosely by DFT, which in a few left the potential's cell as it was.", "In our tests the cohesive energies of 22 transition metals missed by 0.4 eV per atom on average, and a compound carries its elements' errors in proportion.", "The states at the Fermi level are averaged over about 0.1 eV.", "The formation energy is relative to fcc Ca, bcc Nb and O₂ molecules.", "Without a U, r²SCAN can turn an insulating oxide or halide with moments into a metal.", "r²SCAN can give a metal moments that are too large, or that the real one lacks, and can choose the wrong order."], "caution": "Some of these results are doubtful; see the notes after them.", "structure": {"cell": {"a": 5.6, "c": 13.708}, "sites": [["Ca", "6a", 0, 0, 0], ["Nb", "6a", 0, 0, 0.2358], ["O", "18b", 0.0898, 0.3376, 0.3162]], "relaxed_in": "r²SCAN", "before_relaxation": {"source": "a calculated one from the Open Quantum Materials Database", "space_group": "R3c", "cell": {"a": 5.603, "c": 14.017}, "sites": [["Ca", "6a", 0, 0, 0], ["Nb", "6a", 0, 0, 0.2264], ["O", "18b", 0.0865, 0.34, 0.3051]]}}, "values": {"formation_energy_eV_per_atom": -3.037, "energy_above_hull_meV_per_atom": 84, "cohesive_energy_eV_per_atom": 6.44, "band_gap_eV": 0.0, "states_at_fermi_level_per_eV_per_atom": 0.32, "unenhanced_sommerfeld_coefficient_mJ_per_K2_per_mol_of_atoms": 0.75, "density_g_per_cm3": 4.84, "volume_Å3_per_atom": 12.41, "magnetic_order": "ferromagnetic", "kind_of_order_is_decided_in_this_method": false, "net_moment_μB_per_formula_unit": 0.18, "dimensions_of_bonding": 3, "is_polar": true, "nearest_neighbours_Å": {"Nb–O": 2.02, "Ca–O": 2.37}, "neighbours": {"Ca": "9 O (3 at 2.37, 3 at 2.63 and 3 at 3.04 Å) [3 more O at 3.25 Å]", "Nb": "6 O (3 at 2.02 and 3 at 2.04 Å) [NbO₆ octahedron]", "O": "2 Nb at 2.02 and 2.04 Å (155° apart) and 3 Ca (1 at 2.37, 1 at 2.63 and 1 at 3.04 Å)"}, "shortest_distances_of_other_pairs_Å": {"Ca–Nb": 3.23, "Ca–Ca": 3.96, "Nb–Nb": 3.96}, "lowest_mixture_of_other_formulas": [{"formula": "Ca4Nb2O9", "space_group": "P2_1/c", "share_of_atoms": 0.375, "formation_energy_eV_per_atom": -3.243, "structure_is_from": "the Materials Project"}, {"formula": "CaNb2O4", "space_group": "Pbcm", "share_of_atoms": 0.35, "formation_energy_eV_per_atom": -2.928, "structure_is_from": "the Materials Project"}, {"formula": "Ca2Nb2O7", "space_group": "P2_1", "share_of_atoms": 0.275, "formation_energy_eV_per_atom": -3.2, "structure_is_from": "the Materials Project"}], "energy_above_that_mixture_meV_per_atom": 84}, "notes_on_the_results": {"notes": ["Through its 9 O, Ca shares faces with 2 Nb, edges with 6 Ca and 6 Nb, and corners with 6 Ca. Through its 6 O, Nb shares faces with 2 Ca, edges with 6 Ca, and corners with 6 Nb (Nb–O–Nb 155°).", "Another structure of this formula, one from the Materials Project in space group Pnma, lies 23 meV per atom below the crystal. That structure has a formation energy of −3.060 eV per atom and 12.2 Å³ per atom, and is listed with 20 atoms in its primitive cell. On its own mesh of k-points, that structure's gap is zero in r²SCAN. The Materials Project or the COD lists a sample in that space group.", "The magnetic order is undecided, since a rougher run with opposed spins, which are slight within the atomic spheres, ended near or below parallel spins and wasn't followed up."]}, "run_times": {"relaxation_and_ground_state": ["The learned potential PET-MAD, first guess at the structure, which DFT may not use (10 atoms): 13 s on 4 vCPUs (AMD EPYC).", "r²SCAN single point, 8 runs (10 atoms): from 5 s (175 k-points, light settings) to 15 s (196 k-points, spin-polarised, light settings) on 4 vCPUs (AMD EPYC), summing to 90 s.", "r²SCAN single point, 4 runs (spin-polarised): from 11 s (20 atoms, 98 k-points, light settings) to 13 s (20 atoms, 108 k-points, light settings) on 16 vCPUs (AMD EPYC), summing to 49 s.", "r²SCAN relaxation, 2 runs (10 atoms, 7×7×7 k-mesh, spin-polarised, 6 steps): 13 to 16 s each on 16 vCPUs (AMD EPYC).", "r²SCAN single point with band energies (10 atoms, 9×9×9 k-mesh, bands at 189 k-points, spin-polarised): 22 s on 16 vCPUs (AMD EPYC).", "Together these used 34 vCPU-minutes."]}}